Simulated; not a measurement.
{"formula": "Mg3WN4", "space_group": "Pmn2_1", "property": "point defect", "of": {"defect": "W on Mg's site", "site": ["Mg", "4b", 0.2477, 0.3312, 0.4994]}, "method": {"name": "HSE06 supercell at one k-point, with the atoms held where r²SCAN left them after a search in PBEsol, and corrected for its size", "program": "VASP 6.6.1, with our DFT code for the band gap and the permittivities, and pydefect 0.10.1 for the correction", "known_error": "This sort of defect wasn't checked systematically, but donors' levels deeper than 0.1 eV were 0.3 eV from measured ones on average, and anion vacancies' 0.5 eV."}, "notes": ["Where W has a partly filled d or f shell, its levels are less sure, since its structures and spins come from semilocal functionals, and a hybrid too can misplace such a shell.", "Each charge's spin was chosen at a k-point that splits degenerate levels, and in PBEsol unless another came close there, so a higher one may be the true one. Only the nearest neighbours are listed, so longer bonds may be left out.", "The remaining notes are on the crystal's structure and ground state.", "The gap in r²SCAN is typically 20 to 30% too narrow, by our tests."], "caution": "Some of these results are doubtful; see the notes after them.", "structure": {"cell": {"a": 6.734, "b": 5.821, "c": 5.243}, "sites": [["Mg", "2a", 0, 0.1622, 0], ["Mg", "4b", 0.2477, 0.3312, 0.4994], ["W", "2a", 0, 0.8295, 0.4911], ["N", "2a", 0, 0.1361, 0.5978], ["N", "2a", 0, 0.8271, 0.1378], ["N", "4b", 0.2308, 0.6772, 0.5986]], "relaxed_in": "r²SCAN", "starting_structure": "a calculated one from the Open Quantum Materials Database"}, "values": {"host_band_gap_eV": 4.83, "stable_charges": [4, 3, 2, 1, 0, -1, -2], "transition_levels": [{"charges": "+4/+3", "above_valence_band_eV": 0.88, "below_conduction_band_eV": 3.95}, {"charges": "+3/+2", "above_valence_band_eV": 1.6, "below_conduction_band_eV": 3.23}, {"charges": "+2/+1", "above_valence_band_eV": 2.16, "below_conduction_band_eV": 2.67}, {"charges": "+1/0", "above_valence_band_eV": 3.24, "below_conduction_band_eV": 1.58}, {"charges": "0/-1", "above_valence_band_eV": 4.17, "below_conduction_band_eV": 0.66}, {"charges": "-1/-2", "above_valence_band_eV": 4.28, "below_conduction_band_eV": 0.55}]}, "ground_state": {"method": "r²SCAN", "program": "our DFT code", "energy_above_hull_meV_per_atom": 0, "magnetic_order": "none"}, "notes_on_the_results": {"notes": ["Charges from +4 to −4 were calculated, in a supercell of 64 atoms whose images lie 10.3 Å apart. There, at one mean-value k-point, away from Γ, VASP relaxed 40 defect structures with PBEsol, and then, with r²SCAN, the best at each charge that the defect held. A relaxation stops, often at its first step in the second functional, once it is predicted to gain under 4 meV more in the first or 8 meV in the second, and that gain is counted. One that runs out of steps may have up to 50 meV left. The size correction (after Kumagai and Oba) uses a static permittivity of 8.0 to 9.9 by axis. Of two sites it is on the one that is lowest at a charge of +4, by 0.12 eV in PBEsol. Its other charges were started only there, and on another site its levels may differ.", "VASP then ran HSE06 on eight of the defect's structures and on the perfect cell, with the atoms held. Those are the states that were stable in r²SCAN or might become so, with any other spin that lay lowest in PBEsol but that neither of the two could hold, and the hybrid hasn't tested any other charge. The valence-band top is the perfect cell's highest level, moved by r²SCAN's step from its k-point to the true top, and the gap of 4.8 eV is HSE06's by our DFT code. These values leave out spin–orbit coupling, which narrows the ground state's gap by 0.06 eV.", "As the Fermi level rises through the gap, the defect's charge goes from +4 to +3, then +2, then +1, then 0, then −1, then −2. (+4/+3) lies 0.88 eV above the valence-band top and 3.95 eV below the conduction-band bottom. (+3/+2) lies 1.60 eV above the valence-band top and 3.23 eV below the conduction-band bottom. (+2/+1) lies 2.16 eV above the valence-band top and 2.67 eV below the conduction-band bottom. (+1/0) lies 3.24 eV above the valence-band top and 1.58 eV below the conduction-band bottom. (0/−1) lies 4.17 eV above the valence-band top and 0.66 eV below the conduction-band bottom. (−1/−2) lies 4.28 eV above the valence-band top and 0.55 eV below the conduction-band bottom.", "Counting from the valence-band top, the study from r²SCAN's energies, in the same gap, has (+4/+3) at 0.97 eV; (+3/+2) at 1.69 eV; (+2/+1) at 2.21 eV; (+1/0) at 3.24 eV; (0/−1) at 4.13 eV; (−1/−2) at 4.23 eV.", "At a charge of +4, it has 4 N at 1.89 Å, where Mg had 4 N at 2.06 to 2.11 Å. At a charge of +3, with one unpaired electron and 78% of the atoms' spin on one W, it has 4 N at 1.93 to 1.96 Å, where Mg had 4 N at 2.06 to 2.11 Å. At a charge of +2, with two unpaired electrons and 79% of the atoms' spin on one W, it has 4 N at 1.97 to 2.12 Å, where Mg had 4 N at 2.06 to 2.11 Å, and lies 0.3 Å off the site. At a charge of +1, with one unpaired electron and 79% of the atoms' spin on one W, it has 5 N at 1.96 to 2.37 Å, where Mg had 4 N at 2.06 to 2.11 Å, and lies 0.6 Å off the site. At a charge of 0, it has 3 N at 1.95 to 2.05 Å, where Mg had 4 N at 2.06 to 2.11 Å (of which 1 N is now 2.43 Å away), and lies 0.6 Å off the site.", "The charge −1 is stable by only 0.06 eV, which is within this method's error, so it may not be stable at all. HSE06 often makes so wide a gap too narrow, by a few tenths of an eV or, in the widest, by over 2 eV, so levels may lie further from one edge or both than is given, and one just inside the true gap may be missed."]}, "run_times": {"this_property": ["Our DFT code, r²SCAN single point (16 atoms, 48 k-points): 9 s on 4 vCPUs (Intel Xeon 6975P-C).", "Our DFT code, HSE06 single point with band energies (16 atoms, 36 k-points, bands at 8 k-points): 68 s on 16 vCPUs (AMD EPYC).", "Our DFT code, r²SCAN single point with band energies (16 atoms, 108 k-points, bands at 4 k-points): 16 s on 4 vCPUs (Intel Xeon 6975P-C).", "Our DFT code, r²SCAN DFPT Γ-point phonons, permittivity and Born charges with their ground state (16 atoms, 48 k-points, further k-points of its own for the field's response): 95 s on 4 vCPUs (Intel Xeon Platinum 8488C).", "pydefect, finite-size charge corrections, 53 runs: 2 to 4 s each on 4 vCPUs, summing to 2.3 min.", "Its runs, timed or not, include those on the perfect crystal, and the semilocal search for the defect's structures."]}}